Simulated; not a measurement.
{"fragment": "SiH2Cl", "formula": "SiH2Cl", "face": "NiSi₂(111)", "about": "Part of a network of reactions for the thermal atomic layer deposition of NiSi2 on itself. The slab was cut from the crystal at rev-vdW-DF2's lattice (a = 5.437 Å), and is 10.9 Å thick, with its lowest 50% of atoms held and Si outermost. In rev-vdW-DF2 it had the lowest surface energy of 18 endings of 9 low-index faces that aren't polar, each in its smallest cell, at chemical potentials midway between those of the film's equilibria with its two neighbouring solids. In rev-vdW-DF2's tests of this slab with Cl, CO and an adatom, a finer k-mesh than the energies' moved an energy of adsorption by up to 0.02 eV (2.5%), a wider cell (where the site was the same) by 0.009 eV (1.1%), and more held layers by 0.01 eV (1.2%), where the percentages are of those energies' mean size.", "method": "Plane-wave PAW DFT. rev-vdW-DF2 made the structures and vibrations, from starts that learned potentials proposed, and r²SCAN+rVV10, optB88-vdW and RPBE are single points on those structures. optB88-vdW is close kin to rev-vdW-DF2, so their agreement shows little, and RPBE has no dispersion, so it binds large fragments too weakly. A star marks what is adsorbed. Each fragment is alone in its cell on a clean face, where a film that grows is crowded and rough. Energies are electronic, with no zero-point energy unless they say so. The slab is Ni36Si72, with its lowest 54 atoms held, in a cell of 1.15 nm² by 27.5 Å, with a dipole correction. Its k-mesh is 2×2 shifted for structures and 3×3 shifted for energies, which are extrapolated from a Gaussian smearing of 0.2 eV. Each energy had a search for lower electronic states. rev-vdW-DF2's also tested for a magnet, and the other methods have spin only where it found one. Free molecules and solids were relaxed in rev-vdW-DF2 too, in cells and meshes of their own, and each method has one cutoff for them and the slab. Atoms count as bonded within 1.22 times the sum of their covalent radii plus 0.1 Å, and hollows of different stacking aren't told apart. Wavenumbers are with the slab held still, so by the reduced mass the stretch of a bond to one of its atoms is too low, by up to about half where that atom is much the lighter.", "search": "The learned potential PET-MAD relaxed 40 starts, which were made by docking it at random sites. It then tried 16 changes to the lowest. Another learned potential relaxed 96 more starts. DFT relaxed 3 of the proposed structures.", "known_errors": ["Against 9 binding energies of H, O and small molecules on Ru, Rh and Ir, derived from measurements, the mean absolute error was 0.33 eV (29% of the mean size) in rev-vdW-DF2, 0.49 (43%) in r²SCAN+rVV10, 0.33 (29%) in optB88-vdW and 0.29 (25%) in RPBE. In rev-vdW-DF2, all of them were too strong. RPBE's error is mostly that of NH₃ and two alkanes, which it binds too weakly or not at all. In rev-vdW-DF2, 7 differences between them of over 0.2 eV (0.61 on average) were 25% off, and 100% had the right sign. So rev-vdW-DF2 missed our pass mark (0.2 eV and 25%, with differences under 50% off and 85% right in sign). Trends between faces are barely tested. No measured case had a halogen, a precursor or a large ligand, or was on Mo or a compound.", "A random 75 early fragments were searched again, about three times as hard and from another seed. In rev-vdW-DF2 that found a state over 0.1 eV lower (3% of a mean formation energy) in 6 of them, by at most 0.8 eV. The larger ones among them had had about 50 to 65 starts on PET-MAD, where later ones have 112."], "first_starts_that_became_something_else_on_PET-MAD": {"SiH2* + Cl*": 4}, "formation_energy_eV": {"reaction": "SiH4(g) + HCl(g) → SiH2Cl* + 1.5 H2(g)", "rev-vdW-DF2": -1.52, "r²SCAN+rVV10": -1.64, "optB88-vdW": -1.58, "RPBE": -0.96, "range": "0.68 eV, 48% of their mean size (0.12 eV without RPBE)", "signs": "agree"}, "in_rev-vdW-DF2": {"bonded": "Si to 1 Si", "bonds_to_the_slab_Å": {"Si1–Si(s)": [2.34]}, "own_bonds_Å": {"Si1–H2": 1.49, "Si1–H3": 1.49, "Si1–Cl4": 2.08}, "bader_charge_e": -0.02, "bader_charges_e": {"Si1": 2.0, "H2": -0.63, "H3": -0.63, "Cl4": -0.76}, "work_function_eV": {"clean": 4.74, "with_it": 4.88}, "largest_move_of_a_slab_atom_Å": 0.04, "wavenumbers_cm-1": "26 29 73 107 291 435 497 647 746 879 2126 2148", "poses_and_their_eV_above_it_on_the_structures_mesh": [["Si to 1 Si", 0.0], ["Si to 1 Ni and 1 Si", 0.47]], "structure_Å": "Si1 0.00 0.00 2.30; H2 0.00 1.42 2.77; H3 -1.22 -0.71 2.78; Cl4 1.66 -0.95 3.12; Si(s) 0.13 -0.08 -0.03"}, "run_times": ["a search for a fragment's poses with the learned potential PET-MAD (112 atoms): 252 s on 16 vCPUs (AMD EPYC).", "relaxations with a learned potential, and not DFT (112 atoms): 11 s on one shared H100.", "rev-vdW-DF2 relaxation of a slab, 4 runs (108 to 112 atoms): 33 to 148 s each on 16 vCPUs (AMD EPYC).", "rev-vdW-DF2 single point on a slab, with a search for lower electronic states, 3 runs (108 to 112 atoms): 26 to 305 s each on 16 vCPUs (AMD EPYC).", "r²SCAN+rVV10 single point on a slab, with a search for lower electronic states, 2 runs (108 to 112 atoms): 128 to 191 s each on 16 vCPUs (AMD EPYC).", "optB88-vdW single point on a slab, with a search for lower electronic states, 2 runs (108 to 112 atoms): 47 to 65 s each on 16 vCPUs (AMD EPYC).", "RPBE single point on a slab, with a search for lower electronic states, 2 runs (108 to 112 atoms): 45 to 47 s each on 16 vCPUs (AMD EPYC).", "rev-vdW-DF2 force constants of an adsorbate by finite differences in the DFT code (112 atoms): 364 s on 16 vCPUs (AMD EPYC)."]}